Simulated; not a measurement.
{"formula": "Dy2GeO5", "space_group": "C2/c", "property": "infrared spectrum", "method": {"name": "r²SCAN, from the harmonic vibrations at Γ and the Born charges", "program": "our DFT code", "known_error": "In our tests of r²SCAN on 200 measured infrared and Raman lines of 41 crystals, half of the frequencies were within 1.6% and nine in ten within 7%, soft ones worst, but no intensity was compared with a measurement; none of those tests used our PAW files with 4f in the core."}, "notes": ["By symmetry, the optical modes are 24Ag + 24Bg, seen in Raman spectra alone; and 23Au + 22Bu, seen in infrared spectra alone.", "Only a few kinds of bond are examined in naming a mode's motion, so it may also stretch others.", "The lines are at their harmonic, transverse frequencies. Stability away from Γ wasn't calculated. Intensities are areas, averaged over directions and for a mole of the formula as it's written. A relative one has the largest as 100, and is null where symmetry forbids the line. Brackets give the direction of the field that is absorbed. Only the main shares of the kinetic energy are given.", "The remaining notes are on the crystal's structure and ground state.", "Dy is calculated as trivalent, with its 4f electrons held in the core, so their moment and levels are left out. Its PAW file is pslibrary's, regenerated with an added f projector that was set by agreement with VASP.", "The gap in r²SCAN is usually too narrow, but the 4f levels that are left out, above all Pr's and Tb's, can really lie inside a wide gap, and make the real one narrower still."], "caution": "Some of these results are doubtful; see the notes after them.", "values": {"infrared_active_lines": 45, "strongest_line_cm-1": 529, "its_intensity_km_per_mol": 603, "total_intensity_km_per_mol": 5593, "highest_polar_longitudinal_frequency_cm-1": 864, "lines": [{"frequency_cm-1": 45, "symmetry": "Bu (⊥ b)", "relative_intensity": 0, "raman_active": false, "kinetic_energy": "Dy 72%, O 19%"}, {"frequency_cm-1": 65, "symmetry": "Bg", "relative_intensity": null, "raman_active": true, "kinetic_energy": "Dy 76%, O 18%"}, {"frequency_cm-1": 73, "symmetry": "Ag", "relative_intensity": null, "raman_active": true, "kinetic_energy": "Dy 66%, O 25%"}, {"frequency_cm-1": 78, "symmetry": "Bu (⊥ b)", "relative_intensity": 1, "raman_active": false, "kinetic_energy": "Dy 86%"}, {"frequency_cm-1": 83, "symmetry": "Au (∥ b)", "relative_intensity": 0, "raman_active": false, "kinetic_energy": "Dy 88%"}, {"frequency_cm-1": 86, "symmetry": "Au (∥ b)", "relative_intensity": 0, "raman_active": false, "kinetic_energy": "Dy 81%, O 18%"}, {"frequency_cm-1": 86, "symmetry": "Bg", "relative_intensity": null, "raman_active": true, "kinetic_energy": "Dy 78%"}, {"frequency_cm-1": 95, "symmetry": "Ag", "relative_intensity": null, "raman_active": true, "kinetic_energy": "Dy 77%"}, {"frequency_cm-1": 105, "symmetry": "Ag", "relative_intensity": null, "raman_active": true, "kinetic_energy": "Dy 47%, O 28%, Ge 25%"}, {"frequency_cm-1": 113, "symmetry": "Au (∥ b)", "relative_intensity": 0, "raman_active": false, "kinetic_energy": "Dy 88%"}, {"frequency_cm-1": 114, "symmetry": "Bg", "relative_intensity": null, "raman_active": true, "kinetic_energy": "Dy 79%"}, {"frequency_cm-1": 116, "symmetry": "Bu (⊥ b)", "relative_intensity": 0, "raman_active": false, "kinetic_energy": "Dy 83%"}, {"frequency_cm-1": 123, "symmetry": "Bg", "relative_intensity": null, "raman_active": true, "kinetic_energy": "Dy 50%, O 27%, Ge 23%"}, {"frequency_cm-1": 125, "symmetry": "Bg", "relative_intensity": null, "raman_active": true, "kinetic_energy": "Dy 64%, O 32%"}, {"frequency_cm-1": 132, "symmetry": "Ag", "relative_intensity": null, "raman_active": true, "kinetic_energy": "Dy 77%, Ge 17%"}, {"frequency_cm-1": 133, "symmetry": "Bu (⊥ b)", "relative_intensity": 7, "raman_active": false, "kinetic_energy": "O 63%, Ge 25%"}, {"frequency_cm-1": 136, "symmetry": "Ag", "relative_intensity": null, "raman_active": true, "kinetic_energy": "Dy 89%"}, {"frequency_cm-1": 139, "symmetry": "Au (∥ b)", "relative_intensity": 6, "raman_active": false, "kinetic_energy": "Ge 38%, Dy 37%, O 25%"}, {"frequency_cm-1": 144, "symmetry": "Bg", "relative_intensity": null, "raman_active": true, "kinetic_energy": "Dy 79%"}, {"frequency_cm-1": 145, "symmetry": "Ag", "relative_intensity": null, "raman_active": true, "kinetic_energy": "Dy 66%, O 25%"}, {"frequency_cm-1": 158, "symmetry": "Au (∥ b)", "relative_intensity": 7, "raman_active": false, "kinetic_energy": "Dy 49%, O 28%, Ge 22%"}, {"frequency_cm-1": 165, "symmetry": "Bg", "relative_intensity": null, "raman_active": true, "kinetic_energy": "O 49%, Dy 47%"}, {"frequency_cm-1": 165, "symmetry": "Bu (⊥ b)", "relative_intensity": 1, "raman_active": false, "kinetic_energy": "Dy 80%"}, {"frequency_cm-1": 175, "symmetry": "Au (∥ b)", "relative_intensity": 5, "raman_active": false, "kinetic_energy": "Dy 69%, O 24%"}, {"frequency_cm-1": 175, "symmetry": "Bu (⊥ b)", "relative_intensity": 15, "raman_active": false, "kinetic_energy": "Ge 38%, O 34%, Dy 28%"}, {"frequency_cm-1": 184, "symmetry": "Bg", "relative_intensity": null, "raman_active": true, "kinetic_energy": "O 55%, Ge 24%, Dy 21%"}, {"frequency_cm-1": 186, "symmetry": "Au (∥ b)", "relative_intensity": 2, "raman_active": false, "kinetic_energy": "O 88%", "motion": "turns GeO₄ groups"}, {"frequency_cm-1": 187, "symmetry": "Ag", "relative_intensity": null, "raman_active": true, "kinetic_energy": "O 55%, Dy 29%, Ge 16%"}, {"frequency_cm-1": 192, "symmetry": "Ag", "relative_intensity": null, "raman_active": true, "kinetic_energy": "Dy 61%, O 28%"}, {"frequency_cm-1": 195, "symmetry": "Au (∥ b)", "relative_intensity": 27, "raman_active": false, "kinetic_energy": "Dy 51%, O 25%, Ge 23%"}, {"frequency_cm-1": 195, "symmetry": "Bu (⊥ b)", "relative_intensity": 54, "raman_active": false, "kinetic_energy": "O 64%, Dy 20%, Ge 16%"}, {"frequency_cm-1": 198, "symmetry": "Bg", "relative_intensity": null, "raman_active": true, "kinetic_energy": "Ge 49%, O 33%, Dy 18%", "motion": "shifts GeO₄ groups"}, {"frequency_cm-1": 199, "symmetry": "Ag", "relative_intensity": null, "raman_active": true, "kinetic_energy": "O 54%, Dy 30%, Ge 16%"}, {"frequency_cm-1": 205, "symmetry": "Bg", "relative_intensity": null, "raman_active": true, "kinetic_energy": "O 50%, Dy 49%"}, {"frequency_cm-1": 209, "symmetry": "Au (∥ b)", "relative_intensity": 8, "raman_active": false, "kinetic_energy": "O 50%, Ge 37%", "motion": "shifts GeO₄ groups"}, {"frequency_cm-1": 229, "symmetry": "Bu (⊥ b)", "relative_intensity": 4, "raman_active": false, "kinetic_energy": "O 70%, Dy 23%"}, {"frequency_cm-1": 231, "symmetry": "Ag", "relative_intensity": null, "raman_active": true, "kinetic_energy": "O 49%, Ge 28%, Dy 24%"}, {"frequency_cm-1": 254, "symmetry": "Bu (⊥ b)", "relative_intensity": 2, "raman_active": false, "kinetic_energy": "O 52%, Dy 24%, Ge 24%", "motion": "stretches Dy–O"}, {"frequency_cm-1": 259, "symmetry": "Bg", "relative_intensity": null, "raman_active": true, "kinetic_energy": "O 54%, Ge 37%"}, {"frequency_cm-1": 263, "symmetry": "Bu (⊥ b)", "relative_intensity": 6, "raman_active": false, "kinetic_energy": "O 58%, Ge 25%, Dy 17%", "motion": "stretches Dy–O"}, {"frequency_cm-1": 263, "symmetry": "Ag", "relative_intensity": null, "raman_active": true, "kinetic_energy": "O 53%, Ge 32%"}, {"frequency_cm-1": 269, "symmetry": "Au (∥ b)", "relative_intensity": 0, "raman_active": false, "kinetic_energy": "O 65%, Dy 18%, Ge 17%", "motion": "stretches Dy–O"}, {"frequency_cm-1": 271, "symmetry": "Bg", "relative_intensity": null, "raman_active": true, "kinetic_energy": "O 55%, Ge 30%, Dy 15%"}, {"frequency_cm-1": 280, "symmetry": "Au (∥ b)", "relative_intensity": 4, "raman_active": false, "kinetic_energy": "O 58%, Ge 36%"}, {"frequency_cm-1": 289, "symmetry": "Ag", "relative_intensity": null, "raman_active": true, "kinetic_energy": "O 64%, Ge 28%"}, {"frequency_cm-1": 293, "symmetry": "Bu (⊥ b)", "relative_intensity": 39, "raman_active": false, "kinetic_energy": "O 96%", "motion": "stretches Dy–O"}, {"frequency_cm-1": 315, "symmetry": "Au (∥ b)", "relative_intensity": 3, "raman_active": false, "kinetic_energy": "O 91%", "motion": "stretches Dy–O"}, {"frequency_cm-1": 321, "symmetry": "Bg", "relative_intensity": null, "raman_active": true, "kinetic_energy": "O 94%", "motion": "stretches Dy–O"}, {"frequency_cm-1": 322, "symmetry": "Ag", "relative_intensity": null, "raman_active": true, "kinetic_energy": "O 86%", "motion": "bends GeO₄ groups"}, {"frequency_cm-1": 324, "symmetry": "Bu (⊥ b)", "relative_intensity": 33, "raman_active": false, "kinetic_energy": "O 80%, Ge 17%", "motion": "bends GeO₄ groups"}, {"frequency_cm-1": 338, "symmetry": "Au (∥ b)", "relative_intensity": 81, "raman_active": false, "kinetic_energy": "O 94%", "motion": "stretches Dy–O"}, {"frequency_cm-1": 343, "symmetry": "Bg", "relative_intensity": null, "raman_active": true, "kinetic_energy": "O 98%", "motion": "stretches Dy–O"}, {"frequency_cm-1": 351, "symmetry": "Ag", "relative_intensity": null, "raman_active": true, "kinetic_energy": "O 97%", "motion": "stretches Dy–O"}, {"frequency_cm-1": 352, "symmetry": "Bu (⊥ b)", "relative_intensity": 74, "raman_active": false, "kinetic_energy": "O 89%", "motion": "stretches Dy–O"}, {"frequency_cm-1": 359, "symmetry": "Au (∥ b)", "relative_intensity": 31, "raman_active": false, "kinetic_energy": "O 91%", "motion": "bends GeO₄ groups"}, {"frequency_cm-1": 368, "symmetry": "Ag", "relative_intensity": null, "raman_active": true, "kinetic_energy": "O 95%", "motion": "stretches Dy–O"}, {"frequency_cm-1": 371, "symmetry": "Bg", "relative_intensity": null, "raman_active": true, "kinetic_energy": "O 95%", "motion": "stretches Dy–O"}, {"frequency_cm-1": 376, "symmetry": "Bu (⊥ b)", "relative_intensity": 31, "raman_active": false, "kinetic_energy": "O 88%", "motion": "bends GeO₄ groups"}, {"frequency_cm-1": 389, "symmetry": "Bg", "relative_intensity": null, "raman_active": true, "kinetic_energy": "O 92%", "motion": "bends GeO₄ groups"}, {"frequency_cm-1": 391, "symmetry": "Ag", "relative_intensity": null, "raman_active": true, "kinetic_energy": "O 95%", "motion": "stretches Dy–O"}, {"frequency_cm-1": 399, "symmetry": "Bu (⊥ b)", "relative_intensity": 77, "raman_active": false, "kinetic_energy": "O 76%, Ge 22%", "motion": "bends GeO₄ groups"}, {"frequency_cm-1": 401, "symmetry": "Au (∥ b)", "relative_intensity": 0, "raman_active": false, "kinetic_energy": "O 97%", "motion": "stretches Dy–O"}, {"frequency_cm-1": 404, "symmetry": "Bg", "relative_intensity": null, "raman_active": true, "kinetic_energy": "O 85%", "motion": "bends GeO₄ groups"}, {"frequency_cm-1": 417, "symmetry": "Ag", "relative_intensity": null, "raman_active": true, "kinetic_energy": "O 87%", "motion": "bends GeO₄ groups"}, {"frequency_cm-1": 422, "symmetry": "Au (∥ b)", "relative_intensity": 6, "raman_active": false, "kinetic_energy": "O 87%", "motion": "bends GeO₄ groups"}, {"frequency_cm-1": 441, "symmetry": "Au (∥ b)", "relative_intensity": 0, "raman_active": false, "kinetic_energy": "O 84%", "motion": "bends GeO₄ groups"}, {"frequency_cm-1": 447, "symmetry": "Bu (⊥ b)", "relative_intensity": 7, "raman_active": false, "kinetic_energy": "O 93%", "motion": "bends GeO₄ groups"}, {"frequency_cm-1": 449, "symmetry": "Bg", "relative_intensity": null, "raman_active": true, "kinetic_energy": "O 89%", "motion": "bends GeO₄ groups"}, {"frequency_cm-1": 452, "symmetry": "Ag", "relative_intensity": null, "raman_active": true, "kinetic_energy": "O 91%", "motion": "bends GeO₄ groups"}, {"frequency_cm-1": 457, "symmetry": "Ag", "relative_intensity": null, "raman_active": true, "kinetic_energy": "O 90%", "motion": "bends GeO₄ groups"}, {"frequency_cm-1": 479, "symmetry": "Bu (⊥ b)", "relative_intensity": 4, "raman_active": false, "kinetic_energy": "O 97%", "motion": "bends GeO₄ groups"}, {"frequency_cm-1": 485, "symmetry": "Bg", "relative_intensity": null, "raman_active": true, "kinetic_energy": "O 91%", "motion": "bends GeO₄ groups"}, {"frequency_cm-1": 500, "symmetry": "Au (∥ b)", "relative_intensity": 15, "raman_active": false, "kinetic_energy": "O 95%", "motion": "bends GeO₄ groups"}, {"frequency_cm-1": 529, "symmetry": "Bu (⊥ b)", "relative_intensity": 100, "raman_active": false, "kinetic_energy": "O 96%", "motion": "stretches Dy–O"}, {"frequency_cm-1": 553, "symmetry": "Bg", "relative_intensity": null, "raman_active": true, "kinetic_energy": "O 97%", "motion": "stretches Dy–O"}, {"frequency_cm-1": 564, "symmetry": "Au (∥ b)", "relative_intensity": 27, "raman_active": false, "kinetic_energy": "O 95%", "motion": "stretches Dy–O"}, {"frequency_cm-1": 585, "symmetry": "Ag", "relative_intensity": null, "raman_active": true, "kinetic_energy": "O 98%", "motion": "stretches Dy–O"}, {"frequency_cm-1": 710, "symmetry": "Bu (⊥ b)", "relative_intensity": 54, "raman_active": false, "kinetic_energy": "O 86%", "motion": "stretches Ge–O antisymmetrically"}, {"frequency_cm-1": 726, "symmetry": "Au (∥ b)", "relative_intensity": 5, "raman_active": false, "kinetic_energy": "O 85%", "motion": "stretches Ge–O antisymmetrically"}, {"frequency_cm-1": 731, "symmetry": "Bg", "relative_intensity": null, "raman_active": true, "kinetic_energy": "O 88%", "motion": "stretches Ge–O antisymmetrically"}, {"frequency_cm-1": 731, "symmetry": "Bu (⊥ b)", "relative_intensity": 35, "raman_active": false, "kinetic_energy": "O 84%, Ge 16%", "motion": "stretches Ge–O antisymmetrically"}, {"frequency_cm-1": 738, "symmetry": "Ag", "relative_intensity": null, "raman_active": true, "kinetic_energy": "O 88%", "motion": "stretches Ge–O antisymmetrically"}, {"frequency_cm-1": 750, "symmetry": "Au (∥ b)", "relative_intensity": 68, "raman_active": false, "kinetic_energy": "O 86%", "motion": "stretches Ge–O antisymmetrically"}, {"frequency_cm-1": 777, "symmetry": "Ag", "relative_intensity": null, "raman_active": true, "kinetic_energy": "O 86%", "motion": "stretches Ge–O antisymmetrically"}, {"frequency_cm-1": 782, "symmetry": "Au (∥ b)", "relative_intensity": 2, "raman_active": false, "kinetic_energy": "O 84%, Ge 16%", "motion": "stretches Ge–O antisymmetrically"}, {"frequency_cm-1": 790, "symmetry": "Ag", "relative_intensity": null, "raman_active": true, "kinetic_energy": "O 85%, Ge 15%", "motion": "stretches Ge–O antisymmetrically"}, {"frequency_cm-1": 791, "symmetry": "Bu (⊥ b)", "relative_intensity": 25, "raman_active": false, "kinetic_energy": "O 93%", "motion": "stretches Ge–O"}, {"frequency_cm-1": 793, "symmetry": "Bg", "relative_intensity": null, "raman_active": true, "kinetic_energy": "O 85%", "motion": "stretches Ge–O antisymmetrically"}, {"frequency_cm-1": 809, "symmetry": "Bu (⊥ b)", "relative_intensity": 60, "raman_active": false, "kinetic_energy": "O 91%", "motion": "stretches Ge–O"}, {"frequency_cm-1": 810, "symmetry": "Au (∥ b)", "relative_intensity": 0, "raman_active": false, "kinetic_energy": "O 99%", "motion": "stretches Ge–O symmetrically"}, {"frequency_cm-1": 815, "symmetry": "Bg", "relative_intensity": null, "raman_active": true, "kinetic_energy": "O 99%", "motion": "stretches Ge–O symmetrically"}, {"frequency_cm-1": 818, "symmetry": "Ag", "relative_intensity": null, "raman_active": true, "kinetic_energy": "O 99%", "motion": "stretches Ge–O symmetrically"}, {"frequency_cm-1": 824, "symmetry": "Bg", "relative_intensity": null, "raman_active": true, "kinetic_energy": "O 85%, Ge 15%", "motion": "stretches Ge–O antisymmetrically"}]}, "structure": {"cell": {"a": 14.886, "b": 6.802, "c": 10.418, "beta": 121.99}, "sites": [["Dy", "8f", 0.0347, 0.2422, 0.4628], ["Dy", "8f", 0.1367, 0.1324, 0.8354], ["Ge", "8f", 0.1848, 0.405, 0.3101], ["O", "8f", 0.0177, 0.0983, 0.8987], ["O", "8f", 0.0831, 0.5015, 0.1376], ["O", "8f", 0.1155, 0.2001, 0.32], ["O", "8f", 0.1965, 0.1537, 0.6742], ["O", "8f", 0.2042, 0.4292, 0.9505]], "relaxed_in": "r²SCAN", "starting_structure": "a calculated one from the Materials Project"}, "ground_state": {"method": "r²SCAN", "program": "our DFT code", "energy_above_hull_meV_per_atom": 2, "magnetic_order_without_4f_moments": "none"}, "notes_on_the_results": {"notes": ["The second strongest line, at 338 cm⁻¹, is 81% as strong as the strongest, so a small error could make them change places.", "The Born charges, as means over directions and each element's atoms, are 3.79 for Dy, 3.26 for Ge and −2.17 for O. A line's dipole needn't follow from the mean Born charges, since their principal values run from −3.20 to −1.20 for O."]}, "run_times": {"this_property": ["Our DFT code, r²SCAN DFPT Γ-point phonons, permittivity and Born charges with their ground state (32 atoms, 24 k-points, 96-point k-mesh for the field's response in a reduced basis): 23 min on 16 vCPUs (AMD EPYC)."]}}